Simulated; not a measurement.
{"formula": "Zr2Co3Cu", "space_group": "P6_3/mmc", "property": "orbital make-up of the electronic states", "method": {"name": "r²SCAN, with Löwdin's projections of the states", "program": "our DFT code", "known_error": "In our tests on 61 crystals, our DFT code and VASP agreed within 0.05 eV on a centre and 1 point on a share nine times in ten, but another choice of orbitals often changes a share by 10 to 60% of itself, and typically moves a centre by 0.1 eV, or by 0.3 for an early metal's d and 0.7 for a metal's p."}, "notes": ["Our DFT code projects the states on free atoms' orbitals, made orthogonal by Löwdin's method, and our own script averages over energy, so counts and shares are approximate.", "A shell's centre is the mean energy of the middle 80% of its filled states, over all its element's atoms, and its marks are the means around their 10% and 90% points. Its count includes its share of the bonds, so a formally empty shell has one too.", "Energies are from the Fermi level, and states are counted down to −12 eV, or −17 for Zr 4d. A shell may have gaps between its marks, so its centre is a mean and needn't be a level. Weight in a distant band can pull a mark far out, and the centre too.", "Densities of states are of both spins, and are converged to about 5%, except beside narrow peaks and in dips. Those at the Fermi level are averaged over about 0.1 eV, so beside a steep edge they take in its tail.", "The rest of the states lies in shells that aren't named, such as most elements' outer s, or in no orbital, as between the atoms. Most metals' empty p shells aren't projected on, so their neighbours' counts and shares take in part of that weight.", "The remaining notes are on the crystal's structure and ground state.", "r²SCAN puts the magnetic metals Cr, Fe and Co too low in energy beside many of their compounds, so one that has been made can seem unstable, most of all where that element is among its competing phases.", "r²SCAN can give a metal moments that are too large, or that the real one lacks, and can choose the wrong order."], "values": {"filled_shells": {"Zr 4d": {"electrons_per_atom": 3.2, "centre_eV": -2.47, "lower_mark_eV": -4.9, "upper_mark_eV": -0.4}, "Co 3d": {"electrons_per_atom": 7.7, "centre_eV": -2.69, "lower_mark_eV": -4.4, "upper_mark_eV": -1.1}, "Cu 3d": {"electrons_per_atom": 9.6, "centre_eV": -3.59, "lower_mark_eV": -4.5, "upper_mark_eV": -2.1}}, "states_at_the_fermi_level_per_eV_per_atom": 1.01, "mean_states_per_eV_per_atom_in_ranges_from_the_fermi_level": {"−1.5 to 0 eV": 0.82, "−0.3 to 0 eV": 0.72, "0 to 0.3 eV": 0.89, "0 to 1.5 eV": 1.21}, "shares_at_the_fermi_level_percent": {"Co 3d": 48, "Zr 4d": 37, "Cu 3d": 2, "the rest": 13}, "states_at_the_fermi_level_per_eV_per_atom_of_its_element": {"Zr 4d": 1.1, "Co 3d": 0.97, "Cu 3d": 0.13}}, "structure": {"cell": {"a": 4.876, "c": 8.329}, "sites": [["Zr", "4f", "1/3", "2/3", 0.0696], ["Co", "6h", 0.8302, 0.6604, 0.25], ["Cu", "2a", 0, 0, 0]], "relaxed_in": "r²SCAN", "starting_structure": "a calculated one from the Alexandria database"}, "ground_state": {"method": "r²SCAN", "program": "our DFT code", "energy_above_hull_meV_per_atom": 61, "magnetic_order": "ferromagnetic"}, "notes_on_the_results": {"notes": ["Within 1.5 eV of the Fermi level the density of states, per eV and atom and averaged over about 0.1 eV, is highest (1.67) at +0.90 eV. It stays above half of that from +0.28 to +1.33 eV. Within 1.5 eV of the Fermi level it is lowest (0.49) at −0.65 eV."]}, "run_times": {"this_property": ["Our DFT code, r²SCAN single point with density of states (12 atoms, 405 k-points, 2,048-point k-mesh for the density of states, spin-polarised): 79 s on 16 vCPUs (Intel Xeon)."]}}